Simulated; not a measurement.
{"formula": "TlBa2BiO6", "space_group": "C2/m", "property": "effective masses", "method": {"name": "r²SCAN without spin–orbit coupling or phonons, as the bare bands' conductivity masses, averaged over each edge's carriers at 300 K", "program": "The DFT code and BoltzTraP2 26.3.1"}, "notes": ["A carrier's mass is the harmonic mean over directions.", "The distance to the next band is the least at one k-point, among the states within 0.1 eV of the edge.", "Spin–orbit coupling on its heavy atoms can change the masses markedly."], "caution": "Some of these results are doubtful; see the notes after them.", "values": {"electron_mass_mₑ": 0.54, "electron_masses_by_direction_mₑ": {"along b": 0.48, "at 7° from the normal to the ab plane": 0.5, "at 7° from a": 0.67}, "electron_density_of_states_mass_mₑ": 0.56, "effective_density_of_conduction_states_at_300_K_per_cm3": 1e+19, "conduction_bottom_at": "Γ", "distance_to_the_next_conduction_band_eV": 4.94, "hole_mass_mₑ": 0.84, "hole_masses_by_direction_mₑ": {"along b": 0.48, "along c": 0.84, "normal to the bc plane": 3.5}, "hole_density_of_states_mass_mₑ": 2.5, "effective_density_of_valence_states_at_300_K_per_cm3": 1e+20, "valence_top_at": "Γ", "distance_to_the_next_valence_band_eV": 0.06}, "structure": {"cell": {"a": 10.481, "b": 6.056, "c": 6.142, "beta": 125.51}, "sites": [["Tl", "2a", 0, 0, 0], ["Ba", "4i", 0.2495, 0, 0.7449], ["Bi", "2d", 0, 0.5, 0.5], ["O", "4i", 0.2573, 0, 0.1905], ["O", "8j", 0.037, 0.2568, 0.2971]], "relaxed_in": "r²SCAN", "starting_structure": "a calculated one, made by putting other elements into a structure from the Materials Project or the Crystallography Open Database and relaxing it with the learned potential PET-OMat"}, "ground_state": {"method": "r²SCAN", "program": "dft", "energy_above_hull_meV_per_atom": 0, "magnetic_order": "none"}, "notes_on_the_results": {"notes": ["The gap of these bands, 0.28 eV, is well under HSE06's with spin–orbit coupling, 0.52, so their edges may be other states than the real ones, or have other shapes.", "The remaining notes are on the crystal's structure and ground state.", "In r²SCAN, a gap as narrow as this crystal's is often half the real one, or less."], "on_the_method": {"known_error": "These bands' gap is far from HSE06's, which our tests don't cover, and a light band's mass can then be off by a factor of two or more."}}, "run_times": {"this_property": ["r²SCAN single point with band energies (10 atoms, 5×5×5 k-mesh, bands at 100 k-points): 20 s on 4 vCPUs (Intel Xeon).", "r²SCAN single point with band energies, 4 runs (10 atoms, 5×5×5 k-mesh): from 10 s (bands at 256 k-points) to 15 s (bands at 320 k-points) on 16 vCPUs, summing to 53 s.", "BoltzTraP2, band interpolation and Boltzmann transport (10 atoms, 5 bands, 619 irreducible k-points): 8 s on 4 vCPUs (AMD EPYC).", "Together these used 16 vCPU-minutes."]}}